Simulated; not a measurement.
{"formula": "Rb4PtO2", "space_group": "R-3m", "property": "band gap", "method": {"name": "HSE06, without phonons or spin–orbit coupling, but for the values that name the coupling", "program": "dft", "known_error": "We have no test on such crystals, and in our tests on nine compounds of Pd, Pt or Ir without moments, none an oxide, fluoride or chloride, HSE06 missed the measured gap by 0.3 eV on average, either way."}, "notes": ["The change that spin–orbit coupling makes to the gap is from HSE06 made self-consistent with it.", "Coordinates of k are in the reciprocal axes of the conventional cell."], "structure": {"cell": {"a": 5.111, "c": 22.211}, "sites": [["Rb", "6c", 0, 0, 0.2128], ["Rb", "6c", 0, 0, 0.3914], ["Pt", "3a", 0, 0, 0], ["O", "6c", 0, 0, 0.0933]], "relaxed_in": "r²SCAN+rVV10", "starting_structure": "a calculated one from the Alexandria database"}, "values": {"band_gap_eV": 2.2, "gap_type": "indirect", "valence_top_at": "zone-boundary point k = (0.5, 0, 0.5)", "conduction_bottom_at": "Γ", "least_direct_gap_eV": 2.27, "least_direct_gap_at": "Γ", "band_gap_with_spin_orbit_eV": 2.03, "least_direct_gap_with_spin_orbit_eV": 2.06}, "ground_state": {"method": "r²SCAN+rVV10", "program": "dft", "energy_above_hull_meV_per_atom": 47, "band_gap_eV": 1.25, "band_gap_with_spin_orbit_eV": 1.09, "magnetic_order": "none"}, "run_times": {"this_property": ["HSE06 single point with band energies, 2 runs (7 atoms): 3 s (25 k-points, bands at 1 k-point) and 8 s (108 k-points, bands at 2 k-points) on 16 vCPUs (AMD EPYC).", "HSE06+SOC single point with band energies (7 atoms, 25 k-points, bands at 1 k-point): 43 s on 16 vCPUs (Intel Xeon).", "Together these used 14 vCPU-minutes."]}}